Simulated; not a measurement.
{"formula": "Mo0.5Ir0.5O2", "space_group": "P4_2/mnm", "property": "random alloy", "of": {"alloy": "Mo1-xIrxO2", "x": 0.5}, "method": {"name": "r²SCAN+U (U = 2.7 eV on Mo) on a special quasirandom cell of 60 atoms, at 0 K and without the entropy of mixing", "program": "The DFT code, and icet 4.0 for the arrangement", "known_error": "We have no test on such alloys, and in our tests on eight alloys of two metals, the mixing energy missed the measured or fitted one by 17 meV per atom on average, and by 48 in Cu–Au."}, "notes": ["r²SCAN+U can choose the wrong magnetic order for an end member, or give one to a crystal that really has none.", "Spin–orbit coupling is left out, though it is strong on Ir, and can change or remove the moments, and with them the order and any gap.", "The distances are means over each shared site's 6 nearest atoms.", "The formation energy is relative to fcc Ir, Mo's fitted energy and O₂'s fitted energy."], "caution": "Some of these results are doubtful; see the notes after them.", "structure": {"cell": {"a": 4.576, "c": 3.173}, "sites": [[{"Mo": 0.5, "Ir": 0.5}, "2a", 0, 0, 0], ["O", "4f", 0.3056, 0.3056, 0]], "relaxed_in": "r²SCAN+U", "starting_structure": "one between the relaxed MoO2 and IrO2, both begun in the structure of MoO2, which is a calculated one from the Materials Project"}, "values": {"mixing_energy_meV_per_atom": 13.9, "interaction_parameter_eV_per_shared_site": 0.167, "formation_energy_eV_per_atom": -1.536, "net_spin_moment_μB_per_atom": 0.27, "mean_sizes_of_spin_moments_in_atomic_spheres_μB": {"Ir": 0.16, "Mo": 1.11, "O": 0.07}, "density_g_per_cm3": 8.8, "volume_Å3_per_atom": 11.07, "volume_above_vegards_law_percent": -0.1, "mean_nearest_neighbour_distances_Å": {"Mo–O": 2.02, "Ir–O": 2.0}}, "ground_state": {"method": "r²SCAN+U", "program": "dft", "energy_above_hull_meV_per_atom": 14}, "notes_on_the_results": {"notes": ["The mixing energy takes the end members on the cell's own k-points, and would be 13.9 meV per atom with them on their usual meshes. In our tests on small cells of metals, the k-points left errors of up to 4 meV per atom in the mixing energy.", "The cell's spins were started in the ferromagnetic order that was found for MoO2, with its ions' orbitals filled as in the end members. No other start was tried, so a lower state may exist, and a real alloy's spins may be disordered. The mixing energy is taken from each end member's own lowest state, which for IrO2 has no moments.", "Of its spins, 3 of the 4 on Ir ended against the net moment, and none had turned over.", "The cell comes out as a metal with its U, which suits insulators: a U favours moments, and an order of charges or orbitals that would open a gap can be missed.", "The structure is the supercell's average, in MoO2's symmetry, and the atoms lie up to 0.04 Å from its sites. A learned potential took the relaxation's first steps, and DFT finished it.", "Another structure of this formula, one built by analogy with a form of CrIrO₄, in space group Cmmm, lies 4 meV per atom below the crystal, which counts as a tie, and has nearly the same volume."]}, "run_times": {"this_property": ["r²SCAN+U single point, 32 runs: from 3 s (6 atoms, 72 k-points, spin-polarised, light settings) to 52 s (24 atoms, 324 k-points, spin-polarised) on 4 vCPUs, summing to 6.0 min.", "r²SCAN+U single point, 4 runs (spin-polarised): from 5 s (6 atoms, 1,296 k-points) to 19 s (24 atoms, 324 k-points) on 16 vCPUs (AMD EPYC), summing to 38 s.", "r²SCAN+U search for the lowest filling of the orbitals, 3 runs (6 atoms, 54 k-points, spin-polarised, light settings): 5 s to 1.7 min each on 4 vCPUs (Intel Xeon), summing to 2.0 min.", "r²SCAN+U relaxation, 3 runs (6 atoms, spin-polarised): from 12 s (512 k-points, 3 steps) to 19 s (192 k-points, 5 steps) on 4 vCPUs, summing to 50 s.", "r²SCAN+U relaxation, 4 runs (spin-polarised): from 8 s (12 atoms, 175 k-points, 7 steps) to 18 s (24 atoms, 128 k-points, 7 steps) on 16 vCPUs (AMD EPYC), summing to 48 s.", "r²SCAN+U single point with band energies, 2 runs (6 atoms, 1,296 k-points, spin-polarised): 13 s (bands at 15 k-points) and 33 s (bands at 282 k-points) on 4 vCPUs.", "The learned potential PET-MAD, first guess at the structure, which DFT may not use (6 atoms): 9 s on 4 vCPUs (Intel Xeon).", "r²SCAN single point, 10 runs: from 4 s (6 atoms, 432 k-points, light settings) to 18 s (12 atoms, 216 k-points, spin-polarised, light settings) on 4 vCPUs, summing to 94 s.", "r²SCAN single point, 2 runs: 4 s (12 atoms, 216 k-points, spin-polarised, light settings) and 14 s (6 atoms, 1,680 k-points) on 16 vCPUs (AMD EPYC).", "r²SCAN relaxation, 2 runs (6 atoms, 588 k-points, spin-polarised): 7 s (5 steps) and 7 s (6 steps) on 16 vCPUs (AMD EPYC).", "r²SCAN single point with band energies (6 atoms, 1,408 k-points, bands at 312 k-points): 11 s on 4 vCPUs (AMD EPYC).", "The learned potential PET-OMat, relaxations of the shaken end members, with the choice of their supercell (60 atoms): 30 s on 4 vCPUs (Intel Xeon).", "icet and the learned potential PET-OMat, search for a special quasirandom structure, and its relaxation to start DFT from (60 atoms): 23 s on 4 vCPUs (Intel Xeon).", "r²SCAN+U relaxation (60 atoms, 4×4×4 k-mesh, spin-polarised, 5 steps): 4.5 min on 16 vCPUs (AMD EPYC).", "r²SCAN+U single point, 2 runs (spin-polarised): 26 s (6 atoms, 1,680 k-points) and 6.4 min (60 atoms, 168 k-points) on 16 vCPUs (AMD EPYC).", "Together these used 4.4 vCPU-hours.", "Its runs, timed or not, include those on its pure end members."]}}